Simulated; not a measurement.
{"formula": "SrGa2Ge", "space_group": "Pnma", "property": "plasma frequency and Fermi velocity", "method": {"name": "r²SCAN", "program": "The DFT code and BoltzTraP2 26.3.1", "known_error": "In our tests on 28 metals, its plasma frequencies missed the measured ones by 13% in the median and were mostly too high, most of all in the magnets Fe and FeSn, at 1.7 and 2.6 times the measured."}, "notes": ["BoltzTraP2 interpolated the bands from 12744 irreducible k-points. The sums over the Fermi surface are at 300 K, without spin–orbit coupling. The plasma frequency is Drude's, unscreened. All electrons are taken to have one mean free path λ, which isn't calculated. Correlations that make electrons heavier are left out."], "values": {"plasma_frequency_eV": 2.67, "rms_fermi_velocity_1e5_m_per_s": 5.06, "resistivity_times_mean_free_path_1e-16_ohm_m2": 39.4, "lowest_plasma_frequency_eV": 1.59, "highest_plasma_frequency_eV": 3.99, "resistivity_times_mean_free_path_along_best_axis_1e-16_ohm_m2": 20.3, "resistivity_times_mean_free_path_along_worst_axis_1e-16_ohm_m2": 84.6}, "structure": {"cell": {"a": 7.451, "b": 4.398, "c": 11.182}, "sites": [["Sr", "4c", 0.1293, 0.25, 0.1342], ["Ga", "4c", 0.0378, 0.25, 0.6453], ["Ga", "4c", 0.1838, 0.25, 0.8501], ["Ge", "4c", 0.1526, 0.25, 0.426]], "relaxed_in": "r²SCAN", "starting_structure": "a calculated one from the Alexandria database"}, "ground_state": {"method": "r²SCAN", "program": "dft", "energy_above_hull_meV_per_atom": 92, "magnetic_order": "none"}, "notes_on_the_results": {"notes": ["The plasma frequency is 3.99 eV along b, 1.72 along a and 1.59 along c, with a root mean square of 2.67. On their own k-mesh, these sums have 0.24 states per eV and atom at the Fermi level.", "The resistivity times λ is 20.3 × 10⁻¹⁶ Ω m² along b, 66.9 along a and 84.6 along c, with a harmonic mean of 39.4."]}, "run_times": {"this_property": ["r²SCAN single point with band energies, 21 runs (16 atoms, 126 k-points): from 15 s (bands at 48 k-points) to 2.9 min (bands at 1,820 k-points) on 16 vCPUs, summing to 26 min.", "BoltzTraP2, band interpolation and Boltzmann transport, 5 runs (16 atoms, 7 bands): from 3 s (117 irreducible k-points) to 15 s (1,770 irreducible k-points) on 4 vCPUs (Intel Xeon), summing to 31 s.", "BoltzTraP2, band interpolation and Boltzmann transport, 2 runs (16 atoms, 7 bands): 67 s (4,752 irreducible k-points) and 7.2 min (12,744 irreducible k-points) on 32 vCPUs.", "Together these used 11 vCPU-hours."]}}